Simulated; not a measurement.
{"material": "amorphous Al₈₂Zr₁₃Ta₅ oxide", "nominal_atomic_percent": {"Al": 31.36, "O": 61.76, "Ta": 1.91, "Zr": 4.97}, "how_its_cells_were_made": "The learned potential PET-MAD-S 1.6 cooled 6 melts of about 102 atoms (starting temperature 2900 to 3400 K) at 64 to 74 K/ps, with its pressure corrected to DFT's, to 45% of their starting temperature, and then to 300 K in a few ps. VASP, in r²SCAN+rVV10 without spin, then relaxed each glass's atoms and volume at 0 K. Springs kept the hot anions from pairing. So fast a quench leaves more disorder than a real glass has, and the composition may really crystallise or unmix.", "cell": "Number 6 of 6. One cell's values scatter about the glass's.", "atoms_in_the_cell": {"Al": 32, "O": 63, "Ta": 2, "Zr": 5}, "structure": {"method": "A learned potential's quench, last relaxed in r²SCAN+rVV10 by our DFT code.", "cubic_cell_side_angstrom": 10.325, "positions_angstrom": {"Al": [[0.55, 6.67, 6.12], [6.12, 9.21, 8.85], [0.62, 0.89, 9.82], [0.43, 9.36, 6.97], [0.77, 9.17, 3.99], [2.11, 3.22, 9.14], [8.02, 5.66, 4.9], [9.34, 4.68, 8.92], [2.31, 1.82, 6.65], [1.28, 6.0, 3.22], [2.04, 4.43, 6.12], [5.01, 6.37, 9.4], [0.95, 3.57, 1.76], [2.86, 9.53, 5.92], [5.36, 1.62, 6.21], [6.56, 3.79, 8.22], [8.44, 0.18, 9.65], [5.87, 9.14, 5.51], [5.67, 5.67, 1.9], [7.28, 7.95, 3.22], [9.64, 2.48, 7.43], [2.42, 0.55, 1.64], [2.88, 10.19, 8.86], [9.62, 2.92, 4.81], [8.29, 0.12, 5.4], [6.39, 0.28, 2.6], [8.73, 5.51, 1.76], [6.83, 3.17, 3.64], [2.69, 5.79, 0.81], [1.96, 7.23, 8.37], [7.86, 3.19, 0.69], [7.78, 7.23, 10.14]], "O": [[1.82, 7.07, 10.16], [9.54, 10.1, 4.11], [3.63, 9.55, 1.65], [5.57, 2.46, 7.72], [7.1, 5.97, 0.93], [8.11, 3.93, 4.74], [8.41, 6.22, 8.73], [7.57, 9.36, 2.14], [5.66, 1.17, 1.26], [6.83, 0.53, 9.09], [2.39, 8.98, 7.68], [9.09, 4.35, 0.28], [0.96, 10.06, 2.37], [6.6, 6.15, 5.78], [3.29, 1.79, 2.62], [5.65, 7.19, 2.86], [4.43, 5.67, 0.57], [2.59, 2.76, 5.11], [5.4, 2.6, 4.72], [0.39, 3.36, 6.14], [8.03, 8.77, 9.15], [1.88, 9.96, 10.29], [1.18, 5.57, 4.88], [0.32, 3.48, 8.68], [5.31, 4.25, 2.92], [9.18, 6.35, 6.02], [0.5, 7.68, 3.0], [8.95, 1.69, 5.92], [8.28, 3.64, 7.89], [5.39, 9.74, 3.78], [2.55, 9.48, 4.18], [6.18, 8.42, 7.24], [0.1, 5.11, 2.25], [3.81, 0.71, 6.43], [9.01, 9.46, 6.71], [7.5, 1.45, 3.38], [0.2, 7.85, 7.94], [2.7, 6.74, 2.33], [2.35, 4.28, 2.79], [4.25, 8.23, 5.57], [6.56, 0.39, 5.96], [3.75, 6.86, 8.29], [3.72, 5.06, 5.42], [1.6, 5.86, 7.28], [10.22, 2.54, 3.16], [8.19, 6.41, 3.31], [3.63, 2.4, 9.93], [9.27, 7.19, 0.84], [9.66, 1.0, 8.58], [5.72, 5.31, 8.17], [0.93, 8.3, 5.57], [2.72, 3.42, 7.48], [9.8, 9.96, 0.4], [1.9, 4.32, 0.26], [7.71, 3.88, 2.26], [5.97, 7.74, 9.85], [8.39, 1.55, 0.66], [6.46, 3.28, 9.95], [1.89, 1.33, 8.52], [7.44, 8.55, 4.9], [1.04, 1.9, 0.94], [1.31, 0.39, 6.19], [4.57, 10.19, 9.13]], "Ta": [[3.69, 3.23, 3.68], [5.31, 1.66, 9.83]], "Zr": [[0.59, 8.28, 1.03], [9.43, 0.81, 2.32], [4.76, 6.31, 6.47], [8.18, 7.69, 7.21], [3.92, 8.41, 3.11]]}}, "density": {"method": "The volume that VASP's r²SCAN+rVV10 gave after the learned potential's quench.", "known_error": "It was 4% from the measured density (root mean square) in 45 oxide glasses and dense films.", "g_per_cm3": 4.06}, "thermal_conductivity": {"method": "Calculated by the harmonic theory of Allen and Feldman, in r²SCAN+rVV10 without spin, by our plane-wave PAW DFT code. That relaxed the cell's atoms again at its volume, to 0.003 eV/Å, and found its force constants by perturbation theory, at 500 eV and Γ. They were interpolated to 4×4×4 wavevectors, with the long-ranged forces of the Born charges. A mode's diffusivity sums its couplings to the others by the heat flux, and we gave that sum's delta function a Gaussian's standard deviation of 1.4 meV, which is four spacings of the lower half of the modes. The modes have Bose–Einstein statistics, and the structure is frozen at every temperature. Anharmonicity, the long free paths of sound waves, any electrons' heat and a film's interfaces are left out.", "known_error": "It usually reads low, and it failed its check on films. For about 55 bulk oxide glasses at room temperature, it gave a median 0.8 of the measured value, and 0.65 to 1.1 for eight in ten. About a quarter of those were measured as diffusivities, which we multiplied by our own heat capacities. For 19 oxide and nitride films the median was 0.8 too, but that range was 0.5 to 1.6, and it predicted the changes between one laboratory's films no better than assuming none. In–Zn and In–Ga–Zn oxides read 0.45 to 0.75, and no oxide of Hf or Zr could be checked. Other temperatures are nearly unchecked, and the cold values can be much lower still, as Si₃N₄'s was at 100 K.", "at_300_k_w_per_m_k": 1.29, "along_x_y_and_z_at_300_k_w_per_m_k": [1.32, 1.33, 1.23], "by_temperature_w_per_m_k": {"100 K": 0.492, "150 K": 0.778, "200 K": 1.0, "250 K": 1.17, "300 K": 1.29, "400 K": 1.46, "500 K": 1.55, "600 K": 1.61}}, "dielectric_response": {"method": "Perturbation theory in r²SCAN+rVV10 by our DFT code, on a shifted 2×2×2 mesh, with the ions' part from the harmonic modes at Γ. One soft mode can dominate that part in a cell.", "known_error": "These weren't themselves checked against measurements. In 356 oxide cells both constants were a median 2% above those of a method in VASP, whose static constant erred by about 25% against measured oxides. That one was 1.6 to 1.8 times too high for five of nine films with much La or Zr, and only 0.4 to 0.6 of the four highest measured constants, those of Nb₂O₅, SrTa₂O₆, LaLuO₃ and a bismuth borate.", "electronic_dielectric_constant": 3.25, "static_dielectric_constant": 11.9, "mean_born_charges_e": {"Al": 2.91, "O": -2.0, "Ta": 5.21, "Zr": 4.46}}, "run_times": ["r²SCAN+rVV10 relaxation, perturbation theory with a field and Allen–Feldman sums in our DFT code (102 atoms): 395 s on 16 vCPUs (AMD EPYC)."]}